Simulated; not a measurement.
{"formula": "Cs2YMn3Cl12", "space_group": "R-3m", "property": "band gap", "method": {"name": "HSE06, without phonons or spin–orbit coupling", "program": "dft", "known_error": "In our tests HSE06 and r²SCAN disagreed on which magnets are half-metals, as on Co₂MnSi and Co₂FeSi, and we have no test of one spin's gap against measurement."}, "notes": ["HSE06 exaggerates a metal's splitting of the spins, and can make a half-metal of one that really has no such gap, or no moments.", "The calculation keeps the crystal's symmetry, so it could miss a gap that needs orbitals or charges to order, or atoms to pair.", "The remaining notes are on the crystal's structure and ground state.", "r²SCAN+U+rVV10 can choose the wrong magnetic order, or give one to a crystal that really has none."], "caution": "The crystal's structure or ground state is in some doubt; see the notes after the results.", "values": {"band_gap_eV": 0.0, "gap_of_one_spin_eV": 5.5, "sizes_of_the_largest_moments_within_atomic_spheres_μB": {"Mn": 4.27}}, "structure": {"cell": {"a": 9.034, "c": 23.329}, "sites": [["Cs", "6c", 0, 0, 0.3909], ["Y", "3a", 0, 0, 0], ["Mn", "9d", 0.5, 0, 0.5], ["Cl", "18h", 0.1332, 0.8668, 0.1822], ["Cl", "18h", 0.1446, 0.8554, 0.942]], "relaxed_in": "r²SCAN+U+rVV10 (U = 1.7 eV on Mn)", "starting_structure": "a calculated one from the Alexandria database"}, "ground_state": {"method": "r²SCAN+U+rVV10", "program": "dft", "energy_above_hull_meV_per_atom": 70, "band_gap_eV": 0.0, "magnetic_order": "ferromagnetic", "kind_of_order_is_decided_in_this_method": false}, "notes_on_the_results": {"notes": ["The bands touch, cross or nearly do, so any gap is under 0.05 eV.", "The band edges aren't followed once the gap has closed, so how far the bands overlap or have crossed is unknown.", "It is a half-metal in HSE06: the minority spin has a gap of 5.50 eV, with the Fermi level about 1.4 eV above the gap's lower edge.", "In r²SCAN+U+rVV10 it is a half-metal too.", "The remaining notes are on the crystal's structure and ground state.", "The magnetic order is undecided, since the lowest states are too close to rank with confidence.", "The gap depends on the order: in r²SCAN+U+rVV10 and on the same k-points, another state, with opposed spins and no net moment, has a gap that is 0.12 eV wider.", "The crystal comes out as a metal with its U, which suits insulators: a U favours moments, and an order of charges or orbitals that would open a gap can be missed."]}, "run_times": {"this_property": ["HSE06 single point with band energies, 3 runs (18 atoms, 3×3×3 k-mesh, spin-polarised): from 46 s (bands at 4 k-points) to 4.0 min (bands at 14 k-points) on 16 vCPUs, summing to 6.0 min.", "HSE06 single point with band energies (18 atoms, 3×3×3 k-mesh, bands at 4 k-points, spin-polarised): 94 s on 32 vCPUs (Intel Xeon).", "PBEsol+U single point, 2 runs (18 atoms, 9 k-points, spin-polarised): 15 to 18 s each on 4 vCPUs (Intel Xeon).", "PBEsol+U search for the lowest filling of the orbitals (18 atoms, 9 k-points, spin-polarised, light settings): 17 s on 4 vCPUs (Intel Xeon).", "Together these used 2.5 vCPU-hours."]}}